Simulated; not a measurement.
{"formula": "ZnGeAs2", "space_group": "I-42d", "property": "the elastic constants, and the bulk, shear and Young's moduli", "method": {"name": "small strains, starting from the crystal as relaxed in RPBE", "program": "our DFT code", "run_in": "RPBE", "as_run": ["Our DFT code strained the relaxed crystal, in RPBE."], "in_general": "The cell is strained slightly along each independent direction, its atoms are relaxed, and the elastic constants are read from the stresses, in the ground state's own method and magnetic order. The moduli are Hill's means for a dense polycrystal at 0 K. They say how a perfect crystal gives at first, and nothing of when it yields or breaks. Our DFT code, VASP or ABINIT gives the forces and stresses, and our own scripts fit the constants to them. Outside our DFT code they also relax the atoms, and they correct VASP's stress for its cutoff."}, "notes": ["Our DFT code strained the relaxed crystal, in RPBE."], "structure": {"cell": {"a": 5.815, "c": 11.47}, "sites": [["Zn", "4a", 0, 0, 0], ["Ge", "4b", 0, 0, 0.5], ["As", "8d", 0.2514, 0.25, 0.125]], "relaxed_in": "RPBE", "starting_structure": "a measured one from the Crystallography Open Database"}, "values": {"bulk_modulus_in_GPa": 54, "shear_modulus_in_GPa": 36, "Young's_modulus_in_GPa": 87}, "notes_on_the_results": {"notes": ["Elastic constants in GPa (atoms relaxed under strains of about 2%, x along a and y in the plane of a and b): C₁₁ = 86.9, C₁₂ = 36.6, C₁₃ = 37.5, C₃₃ = 86.3, C₄₄ = 45.8, C₆₆ = 44.6.", "A polycrystal, by Hill's mean: bulk modulus 53.7 GPa, shear modulus 35.6 GPa, Young's modulus 87.5 GPa, Poisson's ratio 0.23."]}, "run_times": {"this_calculation": ["Our DFT code, RPBE relaxation in a fixed cell for the elastic constants, 4 runs (8 atoms, 12×12×12 k-mesh): from 1.7 min (6 steps) to 4.4 min (4 steps) on 16 vCPUs (Intel Xeon), summing to 12 min."]}}